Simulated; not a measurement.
{"formula": "Sc3Al2Ge4", "space_group": "C2/m", "property": "optical response and colour of a metal", "method": {"name": "r²SCAN", "program": "dft", "known_error": "In our tests on 21 metals, its reflectance near 633 nm missed the measured one by 4 percentage points in the median, but by 19 to 28 in copper, TiN and AuAl₂, and in an earlier test by 38 in VN."}, "notes": ["The spectrum is that of independent particles, without local fields or spin–orbit coupling. The free electrons' damping isn't calculated, but taken as 0.1 eV. The transitions between bands are smeared by 0.1 eV, and their lifetimes, which would smooth peaks and dips, are left out.", "A reflectance is a flat surface's at normal incidence, and the colour is that of its mirror reflection in daylight. They and ε are means over polarisations. The film is free-standing and has that mean ε, and the sunlight is AM1.5G. The sphere is far smaller than the wavelength, and a value for a range is a mean over photon energy. The dip is the lowest clear local minimum from 390 to 750 nm, and its place is only rough.", "The lowest plasmon is taken as the first energy at which ε₁ rises through zero with an ε₂ under 2, or under 5 if that zero is sharp. The strongest peak of energy loss can lie far higher. Over 8 eV ε₁ often grazes zero, so the plasmon can be many eV wide, and another zero could have counted. Its energy hasn't been tested against measurement."], "structure": {"cell": {"a": 14.369, "b": 3.994, "c": 6.396, "beta": 112.5}, "sites": [["Sc", "2a", 0, 0, 0], ["Sc", "4i", 0.1305, 0, 0.5834], ["Al", "4i", 0.3277, 0, 0.0143], ["Ge", "4i", 0.2137, 0, 0.2503], ["Ge", "4i", 0.4932, 0, 0.6947]], "relaxed_in": "r²SCAN", "starting_structure": "a calculated one from the Alexandria database"}, "values": {"unscreened_plasma_energy_of_free_electrons_eV": 2.78, "least_unscreened_plasma_energy_over_polarisations_eV": 2.32, "polarisation_of_plasmon_and_onset": "in the direction in which the crystal conducts best", "lowest_plasmon_eV": 16.03, "interband_onset_eV": null, "reflectance_percent": {"450 nm": 50, "550 nm": 54, "633 nm": 54, "650 nm": 54}, "permittivity_at_633_nm": {"ε1": 6.5, "ε2": 25}, "dip_in_reflectance": {"wavelength_nm": 420, "reflectance_percent": 49}, "interband_ε2": {"0.5 eV": 50, "0.75 eV": 31, "1 eV": 23, "1.25 eV": 24, "1.5 eV": 24, "2 eV": 25, "3 eV": 18, "5 eV": 11}, "colour_CIELAB": {"L*": 78, "a*": -2, "b*": 3, "C*": 4}, "sunlight_absorbed_by_an_opaque_piece_percent": 46, "daylight_through_a_10_nm_film_percent": 19, "width_of_hyperbolic_range_eV": 0.0, "absorption_of_a_small_sphere_in_water_um2_per_um3": {"400 to 700 nm": 12, "700 to 1350 nm": 4.2}, "mean_interband_ε2_from_800_to_2500_nm": 28}, "ground_state": {"method": "r²SCAN", "program": "dft", "energy_above_hull_meV_per_atom": 12, "magnetic_order": "none"}, "notes_on_the_results": {"notes": ["The free electrons' plasma energy is 2.78 eV (3.4 along c, 2.5 perpendicular to the bc plane and 2.3 along b). The plasmon is given for light polarised in the direction in which the crystal conducts best. That polarisation's ε₁ first rises through zero at 0.90 eV, but with an ε₂ of 29 that is too damped to count as a plasmon. The lowest zero that is sharp, or has little loss, is the plasmon at 16.03 eV.", "For light polarised in the direction in which the crystal conducts best, the ε₂ of the transitions between bands is already over 1 at 0.3 eV, the lowest energy that is looked at, so no onset is given. A clear window, in which it stays under 1 just above the plasmon, is looked for only where the plasmon lies under 5 eV.", "At 633 nm, depending on the polarisation, the reflectance runs from 50 to 59%, a contrast of 9 points.", "The absorption of a small sphere of it in water has no strong, clear peak between 0.5 and 5 eV, but rises to 51 μm² per μm³ by 5 eV. The sphere's plasmon needs ε₁ near −3.5 and a small ε₂.", "From 0.3 eV, the lowest energy that is looked at, to 0.91 eV, ε₁ is negative for one polarisation and positive for another, and that is the widest of several such stretches. But to count as hyperbolic it has to be larger in size than ε₂ in both, and no such range is 0.05 eV wide. Within that stretch it comes nearest at 0.68 eV, where ε is −15 + 42i at 22° from c and 16 + 32i at 45° from a."]}, "run_times": {"this_property": ["r²SCAN single point with independent-particle optics (9 atoms, 384 k-points, 114 bands, k·p interpolation between the k-points): 2.4 min on 4 vCPUs (AMD EPYC)."]}}